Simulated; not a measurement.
{"formula": "Cu2WO4", "space_group": "P-1", "property": "Raman spectrum", "method": {"name": "harmonic modes at Γ, from force constants, Born charges and Raman tensors by perturbation theory in r²SCAN, with Placzek's formula for a powder's areas at 532 nm and 300 K, off resonance", "program": "The DFT code, with our own scripts for the modes, their symmetries and their areas", "known_error": "In our tests on 40 insulators, half of 110 measured Raman lines were met within 1.4%, and nine in ten within 7%; the line of largest area was the one that is measured strongest in 8 of 10 crystals (whose spectra we took from memory), and no efficiency was set against a measured one."}, "notes": ["Strongest means of largest area. Widths aren't calculated, and a narrow line may stand taller.", "Only a few kinds of bond are examined in naming a mode's motion, so it may also stretch others.", "The values leave out spin–orbit coupling.", "The remaining notes are on the crystal's structure and ground state.", "r²SCAN binds monovalent Cu in oxides too weakly against divalent Cu and the metal, by about 0.1 eV for each Cu atom in our test against measurement. So it makes Cu₂O unstable against CuO and Cu, though the real one is stable.", "r²SCAN puts Cu's and Ag's filled d levels too high, so such a compound's gap is typically 0.8 to 1.5 eV too narrow, and can close."], "caution": "Some of these results are doubtful; see the notes after them.", "structure": {"cell": {"a": 5.861, "b": 7.89, "c": 8.142, "alpha": 110.19, "beta": 95.1, "gamma": 93}, "sites": [["Cu", "1a", 0, 0, 0], ["Cu", "1b", 0, 0, 0.5], ["Cu", "2i", 0.1283, 0.3617, 0.0481], ["Cu", "2i", 0.143, 0.2423, 0.3368], ["Cu", "2i", 0.2193, 0.7041, 0.4013], ["W", "2i", 0.3475, 0.638, 0.7747], ["W", "2i", 0.4913, 0.072, 0.8201], ["O", "2i", 0.1341, 0.6645, 0.6025], ["O", "2i", 0.1389, 0.5415, 0.8754], ["O", "2i", 0.2493, 0.0652, 0.6696], ["O", "2i", 0.2801, 0.8215, 0.2472], ["O", "2i", 0.2921, 0.9226, 0.9488], ["O", "2i", 0.4196, 0.2871, 0.0086], ["O", "2i", 0.4342, 0.1735, 0.2867], ["O", "2i", 0.489, 0.4536, 0.658]], "relaxed_in": "r²SCAN", "starting_structure": "a calculated one from the Materials Project"}, "values": {"lines_allowed_by_symmetry": 39, "strongest_line_cm-1": 928, "strongest_line_percent_of_area": 38, "strongest_line_efficiency_1e-9_per_cm_per_sr": 7600, "total_efficiency_1e-9_per_cm_per_sr": 20000, "lines": [{"frequency_cm-1": 51, "symmetry": "Ag", "area_percent_of_strongest": 5, "kinetic_energy_and_motion": "W 49%, Cu 34%, O 17%"}, {"frequency_cm-1": 68, "symmetry": "Ag", "area_percent_of_strongest": 5, "kinetic_energy_and_motion": "W 49%, Cu 40%"}, {"frequency_cm-1": 73, "symmetry": "Ag", "area_percent_of_strongest": 2, "kinetic_energy_and_motion": "Cu 62%, W 23%"}, {"frequency_cm-1": 82, "symmetry": "Ag", "area_percent_of_strongest": 3, "kinetic_energy_and_motion": "Cu 76%"}, {"frequency_cm-1": 85, "symmetry": "Ag", "area_percent_of_strongest": 3, "kinetic_energy_and_motion": "Cu 94%"}, {"frequency_cm-1": 92, "symmetry": "Ag", "area_percent_of_strongest": 9, "kinetic_energy_and_motion": "Cu 79%"}, {"frequency_cm-1": 98, "symmetry": "Ag", "area_percent_of_strongest": 15, "kinetic_energy_and_motion": "Cu 89%"}, {"frequency_cm-1": 100, "symmetry": "Ag", "area_percent_of_strongest": 8, "kinetic_energy_and_motion": "Cu 68%, W 26%"}, {"frequency_cm-1": 105, "symmetry": "Ag", "area_percent_of_strongest": 1, "kinetic_energy_and_motion": "Cu 49%, W 28%, O 23%"}, {"frequency_cm-1": 115, "symmetry": "Ag", "area_percent_of_strongest": 3, "kinetic_energy_and_motion": "Cu 51%, W 30%, O 19%"}, {"frequency_cm-1": 125, "symmetry": "Ag", "area_percent_of_strongest": 8, "kinetic_energy_and_motion": "W 60%, Cu 22%, O 17%"}, {"frequency_cm-1": 153, "symmetry": "Ag", "area_percent_of_strongest": 1, "kinetic_energy_and_motion": "O 47%, W 30%, Cu 23%"}, {"frequency_cm-1": 174, "symmetry": "Ag", "area_percent_of_strongest": 5, "kinetic_energy_and_motion": "W 57%, O 40%"}, {"frequency_cm-1": 192, "symmetry": "Ag", "area_percent_of_strongest": "<1", "kinetic_energy_and_motion": "W 59%, O 34%"}, {"frequency_cm-1": 199, "symmetry": "Ag", "area_percent_of_strongest": 3, "kinetic_energy_and_motion": "O 82%"}, {"frequency_cm-1": 211, "symmetry": "Ag", "area_percent_of_strongest": "<1", "kinetic_energy_and_motion": "O 74%, Cu 20%"}, {"frequency_cm-1": 223, "symmetry": "Ag", "area_percent_of_strongest": 3, "kinetic_energy_and_motion": "O 50%, Cu 28%, W 22%"}, {"frequency_cm-1": 233, "symmetry": "Ag", "area_percent_of_strongest": 1, "kinetic_energy_and_motion": "O 90%"}, {"frequency_cm-1": 257, "symmetry": "Ag", "area_percent_of_strongest": 1, "kinetic_energy_and_motion": "O 66%, Cu 23%"}, {"frequency_cm-1": 273, "symmetry": "Ag", "area_percent_of_strongest": 2, "kinetic_energy_and_motion": "O 88%"}, {"frequency_cm-1": 291, "symmetry": "Ag", "area_percent_of_strongest": "<1", "kinetic_energy_and_motion": "O 56%, Cu 25%, W 19%"}, {"frequency_cm-1": 344, "symmetry": "Ag", "area_percent_of_strongest": 7, "kinetic_energy_and_motion": "O 93%"}, {"frequency_cm-1": 363, "symmetry": "Ag", "area_percent_of_strongest": "<1", "kinetic_energy_and_motion": "O 79%"}, {"frequency_cm-1": 370, "symmetry": "Ag", "area_percent_of_strongest": 1, "kinetic_energy_and_motion": "O 79%, Cu 16%"}, {"frequency_cm-1": 376, "symmetry": "Ag", "area_percent_of_strongest": "<1", "kinetic_energy_and_motion": "O 88%"}, {"frequency_cm-1": 416, "symmetry": "Ag", "area_percent_of_strongest": "<1", "kinetic_energy_and_motion": "O 97%"}, {"frequency_cm-1": 423, "symmetry": "Ag", "area_percent_of_strongest": 2, "kinetic_energy_and_motion": "O 90%"}, {"frequency_cm-1": 445, "symmetry": "Ag", "area_percent_of_strongest": 6, "kinetic_energy_and_motion": "O 81%"}, {"frequency_cm-1": 502, "symmetry": "Ag", "area_percent_of_strongest": "<1", "kinetic_energy_and_motion": "O 96%"}, {"frequency_cm-1": 548, "symmetry": "Ag", "area_percent_of_strongest": 1, "kinetic_energy_and_motion": "O 94%; stretches Cu–O"}, {"frequency_cm-1": 556, "symmetry": "Ag", "area_percent_of_strongest": 2, "kinetic_energy_and_motion": "O 86%; stretches Cu–O"}, {"frequency_cm-1": 605, "symmetry": "Ag", "area_percent_of_strongest": 2, "kinetic_energy_and_motion": "O 97%"}, {"frequency_cm-1": 652, "symmetry": "Ag", "area_percent_of_strongest": 1, "kinetic_energy_and_motion": "O 91%; stretches Cu–O and W–O"}, {"frequency_cm-1": 709, "symmetry": "Ag", "area_percent_of_strongest": 14, "kinetic_energy_and_motion": "O 96%; stretches W–O and Cu–O"}, {"frequency_cm-1": 739, "symmetry": "Ag", "area_percent_of_strongest": 2, "kinetic_energy_and_motion": "O 95%; stretches W–O"}, {"frequency_cm-1": 827, "symmetry": "Ag", "area_percent_of_strongest": 29, "kinetic_energy_and_motion": "O 94%; stretches W–O"}, {"frequency_cm-1": 855, "symmetry": "Ag", "area_percent_of_strongest": 10, "kinetic_energy_and_motion": "O 93%; stretches W–O and Cu–O"}, {"frequency_cm-1": 905, "symmetry": "Ag", "area_percent_of_strongest": 3, "kinetic_energy_and_motion": "O 95%; stretches W–O and Cu–O"}, {"frequency_cm-1": 928, "symmetry": "Ag", "area_percent_of_strongest": 100, "kinetic_energy_and_motion": "O 95%; stretches W–O and Cu–O"}], "optical_modes_by_where_symmetry_allows_them": {"Raman": "39Ag", "infrared": "42Au"}, "mean_electronic_permittivity": 6.47}, "ground_state": {"method": "r²SCAN", "program": "dft", "energy_above_hull_meV_per_atom": 54, "magnetic_order": "none"}, "notes_on_the_results": {"notes": ["In the vibration at 928 cm⁻¹, with the largest move of an atom taken as 0.1 Å, the first-order changes of length include 0.00 to +0.10 Å for W–O (1.74 to 2.02 Å long, and changing most at 1.77) and −0.09 to −0.01 Å for Cu–O (1.84 to 2.16 Å long, and changing most at 1.85).", "For the three strongest lines, the sites with at least 15% of the kinetic energy are: O4 (34%), O8 (31%) and O3 (26%) in the Ag line at 928 cm⁻¹; O2 (79%) in the Ag line at 827 cm⁻¹; Cu3 (86%) in the Ag line at 98 cm⁻¹. An element's sites are numbered in the structure's order.", "With a least direct gap of only 1.31 eV in r²SCAN, the Raman strengths are rough, and in our test a gap of 1.2 eV gave ZnO the wrong strongest line. They grow fast as a gap narrows, so any error in the gap shows in them, and a laser of 2.33 eV that is near the real gap, or above it, gives other strengths, by resonance.", "A separate calculation of its harmonic spectrum, by frozen waves, found no imaginary mode at its own wavevectors.", "The remaining notes are on the crystal's structure and ground state.", "Learned potentials relaxed some other structures of this formula and put them higher, and DFT didn't calculate them, so one may still be lower."]}, "run_times": {"this_property": ["r²SCAN DFPT Γ-point phonons, permittivity and Born charges with their ground state (28 atoms, 72 k-points, further k-points of its own for the field's response): 3.0 min on 16 vCPUs (AMD EPYC).", "r²SCAN DFPT Raman tensors and χ⁽²⁾ with their ground state (28 atoms, 36 k-points, further k-points of its own for the field's response): 15 min on 16 vCPUs (Intel Xeon).", "Together these used 4.8 vCPU-hours."]}}